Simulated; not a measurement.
{"formula": "MnAl6Si2", "space_group": "P-62m", "property": "magnetic ground state among collinear orders", "method": {"name": "r²SCAN", "program": "dft", "known_error": "On metals of V to Ni other than oxides and halides in our tests, it told rightly whether a magnet has a net moment or is an antiferromagnet in 82 of 96, made strong magnets' net moments 14% too large on average, and gave moments to 13 of 22 that have no magnetic order. Its competing phases and elements may have used one too. Put on one zero, their energies agreed within 0.13 meV per atom in nine of ten, but about one magnetic run in fifty ended in another state."}, "notes": ["The moments are spins alone, and a site's is that within a sphere whose radius is about 0.4 of its atom's shortest bond.", "A label such as Al2 counts that element's sites, in the structure's order.", "Plain r²SCAN's moments in the antiferromagnetic metals that we tested were about right where the measured ones are large, but 1 to 2 μB too high where those are about 2 μB or less. Plain r²SCAN also gives moments, small or large, to many metals that have no magnetic order."], "caution": "Some of these results are doubtful; see the notes after them.", "values": {"magnetic_order": "antiferromagnetic", "kind_of_order_is_decided_in_this_method": true, "net_moment_μB_per_formula_unit": 0.0, "site_moments_μB": {"Mn": [1.72, -1.72], "Al2": [0.03, -0.03], "Si": [0.03, -0.03, 0.0]}, "list_of_orders": [{"order": "the ground state's order (spins opposed in none of the Mn–Mn pairs at 3.53 Å and 1/3 at 6.73 Å)", "energy_meV_per_magnetic_atom": -3.9}, {"order": "parallel spins", "energy_meV_per_magnetic_atom": 0}, {"order": "spins opposed in none of the Mn–Mn pairs at 3.53 Å and 2/3 at 6.73 Å", "energy_meV_per_magnetic_atom": 17.7}, {"order": "spins opposed in half of the Mn–Mn pairs at 3.53 Å and none at 6.73 Å", "energy_meV_per_magnetic_atom": 62}, {"order": "spins opposed in all of the Mn–Mn pairs at 3.53 Å and none at 6.73 Å (1.3 μB on Mn)", "energy_meV_per_magnetic_atom": 68}]}, "structure": {"cell": {"a": 6.745, "c": 3.52}, "sites": [["Mn", "1a", 0, 0, 0], ["Al", "3f", 0.3744, 0, 0], ["Al", "3g", 0.7429, 0, 0.5], ["Si", "2d", "1/3", "2/3", 0.5]], "relaxed_in": "r²SCAN", "starting_structure": "a calculated one from the Alexandria database"}, "ground_state": {"method": "r²SCAN", "program": "dft", "energy_above_hull_meV_per_atom": 142}, "notes_on_the_results": {"notes": ["By their coarse meshes of k-points, the list's energies can be several meV off.", "Spins are parallel out to 3.52 Å, and opposed in 1/3 of the Mn–Mn pairs at 6.75 Å and in none at 7.04 Å. The spins form (100) layers 5.8 Å apart, two up and two down.", "This is the lowest state found from 12 collinear starts. The list's distances and energies, per Mn, are from rougher runs with fewer k-points, on the structure relaxed from parallel spins. With the two compared states relaxed and with the full k-points, this state lies 13.8 meV per Mn below parallel spins. The list leaves out further states, from +63 up."]}}